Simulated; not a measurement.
{"formula": "SrTcN3", "space_group": "C2/c", "property": "Bader charges", "method": {"name": "r²SCAN, with Bader's analysis of the density", "program": "our DFT code", "known_error": "In our tests on over 100 crystals, our DFT code's and VASP's mean charges of an element differed by 0.01 e in the median, and by about 0.3 e at most, in perchlorates, where our DFT code's match a calculation with all the electrons."}, "notes": ["Sites are numbered by element in the order of the structure's list, and are given only where an element's atoms differ by 0.05 e or more.", "A Bader charge is not an oxidation state: in a salt it's usually smaller, and in an alloy it also counts how the atoms share the space.", "Our own script averages the atoms' charges, and gives any maximum of the density on a bond between two like atoms of a non-metal or metalloid to those atoms.", "The remaining notes are on the crystal's structure and ground state.", "The gap in r²SCAN is typically 20 to 30% too narrow, by our tests."], "values": {"mean_charges_e": {"Sr": 1.6, "Tc": 2.01, "N": -1.2}, "charges_of_unlike_sites_e": {"N1": -1.23, "N2": -1.08, "N3": -1.3}, "mean_basin_volumes_Å3": {"Sr": 17.4, "Tc": 12.5, "N": 17.6}}, "structure": {"cell": {"a": 10.83, "b": 10.435, "c": 6.08, "beta": 105.27}, "sites": [["Sr", "4e", 0, 0.0927, 0.25], ["Sr", "4e", 0, 0.6723, 0.25], ["Tc", "8f", 0.2115, 0.4124, 0.257], ["N", "8f", 0.1235, 0.1099, 0.6671], ["N", "8f", 0.1378, 0.2703, 0.1662], ["N", "8f", 0.1542, 0.4759, 0.5067]], "relaxed_in": "r²SCAN", "starting_structure": "a calculated one from the Materials Project"}, "ground_state": {"method": "r²SCAN", "program": "our DFT code", "energy_above_hull_meV_per_atom": 84, "magnetic_order": "none"}, "run_times": {"this_property": ["Our DFT code, r²SCAN single point with Bader charges (20 atoms, 120 k-points): 14 s on 16 vCPUs (Intel Xeon)."]}}